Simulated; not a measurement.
{"material": "amorphous SiO₂/largely crystalline HfO₂ with an oxide layer of 50% Al and 50% Hg", "family": "dipole layers between amorphous silica and largely crystalline hafnia", "design": {"dopant": "Hg", "codopant": "Al", "share": 50}, "added_cations_1e14_per_cm2": {"Al": 3.63, "Hg": 3.63}, "method": "Learned potentials made this structure. NEP89 quenched the two films, and PET-MAD relaxed them, and then, with every mass set to 25 u, melted the middle of the stack at 5000 K, held it at 3200 K for 4.5 ps, cooled it to 1400 K in 9 ps and then to 100 K, and relaxed it. r²SCAN at 500 eV (PAW, Γ point, dipole correction) then relaxed it for up to 12 steps, towards 0.12 eV/Å. Atoms tagged 0 stayed where the potentials put them, and those tagged 2 moved as one body. The undoped stacks' and crystalline oxides' values were calculated beforehand in the DFT code, with the same PAW files. A threshold shift is the vacuum step of a blank, which is the same stack with a layer of HfO₂, less this stack's.", "check_against_measurements": "This method missed its check: for six elements, differences between mean shifts were 0.32 V off, where 0.25 was allowed and predicting no change gives 0.44. That supports a large change's direction, and not its size. The other quantities are unchecked. Measured with Al alone, in other stacks: +40 mV for each 10¹⁴/cm² (Suarez-Segovia et al., IEEE Electron Device Letters), and +0.12 V for 0.56 nm of its oxide (Zheng et al., IEEE Transactions on Electron Devices, 2022). No measured shift was compared for Hg.", "limits": "There is no silicon channel, gate metal or fixed charge, and the layer was put at the interface by hand. The potentials have no explicit long-range electrostatics. PET-MAD's energies favour large dipoles more than r²SCAN's do, so it probably exaggerates differences between layers. The slab's free faces can set its gap. The melt's height is fixed by an assumed volume for each oxide, which the added thickness mostly repeats.", "note": "This is one small glass. Its step scatters from glass to glass by 0.6 to 1.2 V, depending on the layer, so only the mean of many is a prediction. A state's shares are as the DFT code divides it among the atoms, and another division would give other shares.", "zero_of_the_shifts": "The blank only adds HfO₂ to HfO₂, which should shift nothing, yet its vacuum step lies 0.26 ± 0.05 V from that of the stack with no layer, for an unknown cause. So the zero of these shifts is unsure by about that much, and those from the blank were mostly more negative than the measured ones.", "threshold_shift_of_all_cells_V": {"mean": -0.323, "standard_error": 0.075, "cells": 103, "mean_from_the_stack_with_no_layer": -0.052}, "r2SCAN": {"vacuum_step_hafnia_less_silica_eV": -1.262, "slab_gap_eV": 1.758, "highest_filled_state_shares": {"O": 0.96, "Si": 0.0, "Hf": 0.04, "Al": 0.0, "Hg": 0.0}, "lowest_empty_state_shares": {"O": 0.52, "Si": 0.01, "Hf": 0.03, "Al": 0.0, "Hg": 0.44}, "threshold_shift_V": -0.356, "largest_force_left_eV_per_angstrom": 0.652, "dopants": {"Al": {"effective_coordination_number": 4.37, "oxygen_bond_angstrom": 1.81, "share_of_its_oxygens_on_Si": 0.44, "share_of_its_oxygens_on_Hf": 0.62}, "Hg": {"effective_coordination_number": 2.36, "oxygen_bond_angstrom": 2.133, "share_of_its_oxygens_on_Si": 0.22, "share_of_its_oxygens_on_Hf": 0.78}}, "Si_O_Si_bridges": 43, "oxygens_on_one_Si": 10, "O_O_bonds": 0}, "structure_from_the_learned_potentials": {"cell_angstrom": [10.5, 10.5, 29.0], "elements": "O O O O Si O Si O O O O O Si O O Si Si Si O Si Si O O O Si O Si O O Si O O O Si O O O O O Si Si O O Si O O O O O Si Si O O O O O O Si Si O Si O O O Si Si O O Si O O Si O O Hf Hf O O O O O O O O O Hf Hf O Hf O Hf Hf Hf Hf O O Hf O Hf O O O O O O O O Hf Hf O Hf Hf Hf O O O Hf O O O O O O Hf O Hf O O O O O O Hf Hf O O O Hf O O O O Hf Hf O O Al O Hg Hg Al O Hg O Al Hg O O O Al O O", "tags": "101100001101111010111001000011101101111100010001011101000000111001010010112112121122211212111222212212111212222211222221211211111212212111122212111111111111111111", "positions_angstrom": [[5.882, 7.09, 9.906], [8.443, 6.073, 7.948], [6.146, 6.438, 14.701], [4.359, 10.014, 11.731], [9.724, 2.888, 8.43], [2.887, 0.908, 8.134], [4.263, 3.494, 7.102], [10.034, 6.24, 5.938], [0.847, 8.778, 10.273], [2.316, 3.941, 12.213], [4.219, 4.968, 6.435], [9.311, 6.478, 10.515], [3.567, 1.799, 9.33], [4.556, 5.242, 10.424], [1.178, 5.408, 14.093], [7.697, 0.242, 5.959], [1.918, 2.435, 11.862], [8.454, 5.959, 6.315], [6.475, 0.788, 12.134], [2.324, 5.416, 12.888], [6.178, 5.601, 10.601], [3.634, 6.554, 8.297], [2.22, 6.694, 6.132], [0.325, 2.415, 11.851], [1.938, 1.7, 7.048], [7.77, 4.581, 5.725], [6.352, 8.117, 6.219], [4.83, 7.526, 6.074], [7.345, 4.784, 9.818], [5.635, 0.175, 10.937], [8.296, 2.935, 12.051], [3.028, 2.708, 6.346], [8.921, 8.901, 9.173], [8.808, 5.45, 9.403], [8.655, 2.882, 7.242], [9.268, 1.961, 9.708], [3.64, 10.132, 14.416], [6.549, 5.734, 12.132], [2.582, 1.308, 12.839], [9.379, 1.921, 11.345], [7.491, 9.409, 8.602], [9.236, 10.458, 5.516], [0.541, 7.594, 8.033], [1.972, 8.082, 11.27], [6.641, 9.567, 5.487], [3.904, 3.24, 8.694], [10.012, 4.357, 9.064], [6.61, 9.806, 9.934], [6.643, 8.289, 7.802], [4.275, 6.74, 9.757], [7.972, 3.194, 13.629], [2.097, 9.171, 12.477], [7.672, 0.173, 7.593], [1.708, 6.606, 11.908], [0.144, 10.117, 7.8], [0.609, 8.67, 5.632], [5.844, 3.1, 6.931], [0.024, 8.908, 8.881], [0.727, 7.261, 6.433], [7.322, 1.73, 5.407], [10.093, 5.403, 14.607], [2.412, 2.001, 10.404], [3.348, 7.854, 10.444], [1.306, 0.767, 5.875], [0.179, 10.134, 6.17], [3.241, 10.286, 12.889], [0.671, 2.4, 7.848], [9.264, 4.048, 14.188], [3.73, 6.478, 6.699], [7.495, 7.1, 5.673], [4.938, 1.224, 9.908], [7.357, 3.101, 6.313], [7.713, 5.336, 19.125], [10.411, 5.4, 16.205], [7.498, 7.094, 23.165], [9.317, 5.081, 18.028], [3.013, 3.972, 18.485], [8.646, 1.844, 23.593], [3.589, 8.51, 16.533], [8.972, 3.595, 21.78], [5.855, 3.241, 17.465], [10.2, 8.982, 19.951], [3.396, 5.34, 23.59], [0.999, 3.591, 21.587], [0.96, 8.843, 23.545], [1.087, 0.11, 19.478], [7.071, 1.999, 16.54], [8.648, 8.842, 23.593], [1.352, 3.225, 19.582], [6.247, 3.596, 21.58], [6.002, 10.48, 19.329], [2.023, 4.881, 16.769], [0.788, 7.232, 19.406], [7.499, 3.594, 23.166], [3.402, 8.848, 23.589], [6.206, 8.845, 23.534], [4.838, 8.846, 22.06], [7.341, 8.814, 19.283], [10.09, 8.844, 22.071], [3.401, 1.844, 23.589], [9.176, 6.68, 14.27], [3.718, 3.594, 21.772], [8.835, 9.086, 16.146], [10.434, 0.086, 17.857], [1.817, 6.385, 18.03], [3.722, 7.095, 21.78], [8.552, 3.312, 16.961], [4.838, 1.846, 22.059], [7.502, 0.093, 23.166], [0.957, 1.846, 23.548], [10.089, 1.845, 22.072], [2.251, 3.593, 23.17], [4.874, 3.6, 19.083], [0.428, 3.724, 17.946], [8.971, 7.097, 21.775], [6.201, 5.345, 23.537], [2.251, 7.094, 23.17], [6.248, 7.093, 21.578], [1.0, 7.097, 21.586], [9.66, 7.23, 18.172], [3.721, 0.097, 21.773], [3.767, 5.417, 16.1], [6.984, 6.967, 17.102], [2.256, 0.094, 23.171], [7.873, 9.025, 13.423], [6.476, 6.879, 19.253], [3.859, 5.608, 13.332], [10.409, 1.835, 20.013], [5.163, 1.795, 19.929], [0.954, 5.348, 23.538], [2.391, 1.566, 19.31], [8.644, 5.347, 23.589], [4.835, 5.344, 22.062], [4.951, 7.008, 16.283], [6.205, 1.847, 23.533], [4.831, 8.946, 19.987], [10.475, 5.314, 19.883], [7.655, 7.814, 15.183], [5.138, 5.328, 19.989], [8.974, 0.094, 21.78], [1.0, 0.093, 21.59], [6.249, 0.093, 21.58], [8.945, 9.215, 18.074], [10.085, 5.347, 22.065], [9.172, 0.46, 11.984], [1.865, 3.056, 15.739], [7.819, 0.283, 13.083], [4.692, 10.223, 17.832], [0.351, 10.415, 14.769], [8.529, 7.733, 11.912], [4.63, 9.927, 15.911], [7.963, 1.66, 14.386], [10.402, 2.015, 16.393], [2.183, 8.87, 19.13], [5.61, 5.283, 13.539], [3.636, 2.176, 15.59], [7.451, 0.576, 17.899], [4.731, 7.137, 18.291], [6.515, 3.787, 13.989], [3.8, 8.694, 18.391], [5.371, 1.137, 15.695], [5.954, 8.857, 15.531]]}, "structure_after_r2SCAN": {"cell_angstrom": [10.5, 10.5, 29.0], "elements": "O O O O Si O Si O O O O O Si O O Si Si Si O Si Si O O O Si O Si O O Si O O O Si O O O O O Si Si O O Si O O O O O Si Si O O O O O O Si Si O Si O O O Si Si O O Si O O Si O O Hf Hf O O O O O O O O O Hf Hf O Hf O Hf Hf Hf Hf O O Hf O Hf O O O O O O O O Hf Hf O Hf Hf Hf O O O Hf O O O O O O Hf O Hf O O O O O O Hf Hf O O O Hf O O O O Hf Hf O O Al O Hg Hg Al O Hg O Al Hg O O O Al O O", "tags": "101100001101111010111001000011101101111100010001011101000000111001010010112112121122211212111222212212111212222211222221211211111212212111122212111111111111111111", "positions_angstrom": [[5.905, 7.105, 9.902], [8.443, 6.073, 7.948], [6.34, 6.172, 14.847], [4.393, 10.037, 11.864], [9.724, 2.888, 8.43], [2.887, 0.908, 8.134], [4.263, 3.494, 7.102], [10.034, 6.24, 5.938], [0.857, 8.742, 10.276], [2.609, 3.873, 12.3], [4.219, 4.968, 6.435], [9.389, 6.464, 10.482], [3.57, 1.797, 9.319], [4.577, 5.265, 10.453], [1.259, 5.338, 14.02], [7.697, 0.242, 5.959], [1.96, 2.466, 11.856], [8.454, 5.959, 6.315], [6.564, 0.793, 12.083], [2.461, 5.384, 12.884], [6.2, 5.636, 10.619], [3.634, 6.554, 8.297], [2.22, 6.694, 6.132], [0.376, 2.677, 11.786], [1.938, 1.7, 7.048], [7.77, 4.581, 5.725], [6.352, 8.117, 6.219], [4.83, 7.526, 6.074], [7.367, 4.81, 9.856], [5.649, 0.163, 10.951], [8.324, 2.915, 11.987], [3.028, 2.708, 6.346], [8.922, 8.905, 9.192], [8.823, 5.448, 9.385], [8.655, 2.882, 7.242], [9.308, 1.945, 9.694], [3.259, 10.027, 14.493], [6.584, 5.8, 12.154], [2.447, 1.236, 12.809], [9.489, 1.985, 11.309], [7.491, 9.409, 8.602], [9.236, 10.458, 5.516], [0.541, 7.594, 8.033], [1.987, 8.0, 11.216], [6.641, 9.567, 5.487], [3.904, 3.24, 8.694], [10.012, 4.357, 9.064], [6.599, 9.779, 9.942], [6.643, 8.289, 7.802], [4.306, 6.746, 9.736], [8.028, 3.124, 13.565], [2.07, 9.057, 12.486], [7.672, 0.173, 7.593], [1.81, 6.509, 11.849], [0.144, 10.117, 7.8], [0.609, 8.67, 5.632], [5.844, 3.1, 6.931], [0.024, 8.908, 8.881], [0.727, 7.261, 6.433], [7.322, 1.73, 5.407], [10.175, 5.288, 14.536], [2.43, 2.0, 10.407], [3.396, 7.884, 10.437], [1.306, 0.767, 5.875], [0.179, 10.134, 6.17], [3.147, 10.264, 12.876], [0.671, 2.4, 7.848], [9.314, 3.96, 14.132], [3.73, 6.478, 6.699], [7.495, 7.1, 5.673], [4.909, 1.178, 9.932], [7.357, 3.101, 6.313], [7.648, 5.341, 18.647], [10.521, 5.156, 16.128], [7.563, 6.836, 22.995], [9.42, 4.84, 17.916], [3.198, 3.614, 18.353], [8.711, 1.586, 23.423], [3.426, 8.321, 16.362], [9.037, 3.337, 21.61], [5.946, 3.053, 17.295], [10.269, 8.704, 19.752], [3.46, 5.082, 23.421], [1.063, 3.333, 21.417], [1.024, 8.585, 23.376], [1.127, -0.192, 19.317], [7.166, 1.812, 16.405], [8.712, 8.584, 23.423], [1.56, 2.87, 19.478], [6.311, 3.338, 21.411], [6.13, 10.22, 19.15], [2.073, 4.579, 16.741], [0.923, 6.968, 19.282], [7.563, 3.336, 22.997], [3.466, 8.589, 23.42], [6.27, 8.587, 23.364], [4.902, 8.588, 21.89], [7.498, 8.623, 19.251], [10.154, 8.586, 21.901], [3.466, 1.586, 23.419], [9.274, 6.577, 14.214], [3.782, 3.336, 21.602], [9.422, 8.986, 15.631], [10.537, -0.235, 17.604], [2.078, 6.071, 18.021], [3.787, 6.836, 21.61], [8.662, 3.047, 16.929], [4.902, 1.588, 21.89], [7.566, -0.166, 22.996], [1.022, 1.587, 23.378], [10.154, 1.587, 21.902], [2.316, 3.334, 23.0], [5.074, 3.382, 18.969], [0.597, 3.505, 17.917], [9.035, 6.839, 21.605], [6.266, 5.087, 23.367], [2.316, 6.836, 23.001], [6.313, 6.834, 21.409], [1.065, 6.839, 21.416], [9.923, 6.962, 17.942], [3.786, -0.161, 21.603], [3.77, 5.06, 15.906], [7.667, 7.718, 16.834], [2.32, -0.165, 23.002], [7.943, 9.047, 13.25], [6.456, 6.771, 19.239], [3.974, 5.754, 13.401], [10.528, 1.553, 19.824], [5.276, 1.53, 19.734], [1.018, 5.09, 23.368], [2.489, 1.191, 19.087], [8.708, 5.089, 23.42], [4.9, 5.085, 21.892], [4.683, 6.81, 15.856], [6.27, 1.589, 23.364], [4.965, 8.572, 19.768], [10.423, 5.132, 19.746], [7.675, 7.769, 14.904], [5.149, 5.191, 19.806], [9.039, -0.164, 21.611], [1.064, -0.165, 21.421], [6.314, -0.165, 21.41], [9.0, 8.786, 17.828], [10.15, 5.089, 21.896], [9.383, 0.526, 11.972], [1.816, 2.785, 15.623], [7.961, 0.293, 12.953], [4.797, 9.905, 17.646], [0.905, 9.2, 14.989], [8.601, 7.784, 11.762], [4.597, 9.749, 15.785], [8.049, 1.589, 14.316], [10.573, 1.69, 16.472], [2.304, 8.604, 18.998], [5.729, 5.19, 13.53], [3.653, 1.982, 15.539], [7.5, 0.304, 17.672], [5.071, 6.988, 17.806], [6.552, 3.668, 13.902], [3.895, 8.422, 18.206], [5.384, 0.921, 15.538], [5.742, 8.598, 15.112]]}, "run_times": ["melt and quench of 2 cells with the learned potential PET-MAD, 64 runs (162 atoms): 2,296 to 6,358 s each on 4 vCPUs (AMD EPYC, Intel Xeon).", "r²SCAN relaxation, 126 runs (162 atoms): 115 to 1,462 s each on 16 vCPUs (AMD EPYC, Intel Xeon).", "HSE06 single point, 4 runs (162 atoms): 617 to 666 s each on 16 vCPUs (AMD EPYC)."]}